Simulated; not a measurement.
{"formula": "HgZn2Cl6", "space_group": "C2/c", "property": "relaxed structure and formation energy", "method": {"name": "r²SCAN+rVV10", "program": "dft"}, "notes": ["The values with spin–orbit coupling rest on a further run, with no atom moved. All the others leave it out.", "The hull is built from a list of measured and predicted phases of these elements, in the same method. Most of those were relaxed by a learned potential and then loosely by DFT, which in a few left the potential's cell as it was.", "A label such as Cl1 counts that element's sites, in the structure's order.", "The formation energy is relative to solid Hg, hcp Zn and Cl₂ molecules.", "Our list of phases has no other structure of this formula, so none was compared.", "The gap of a halide in r²SCAN+rVV10 is typically 25 to 35% too narrow, by our tests."], "caution": "Some of these results are doubtful; see the notes after them.", "values": {"formation_energy_eV_per_atom": -1.203, "energy_above_hull_meV_per_atom": 27, "cohesive_energy_eV_per_atom": 2.53, "band_gap_eV": 2.91, "gap_is_direct": false, "least_direct_gap_eV": 2.96, "density_g_per_cm3": 4.03, "volume_Å3_per_atom": 24.91, "magnetic_order": "none", "formation_energy_with_spin_orbit_eV_per_atom": -1.201, "band_gap_with_spin_orbit_eV": 2.89, "least_direct_gap_with_spin_orbit_eV": 2.94, "dimensions_of_bonding": 3, "is_polar": false, "nearest_neighbours_Å": {"Zn–Cl": 2.25, "Hg–Cl": 2.51}, "neighbours": {"Hg": "4 Cl (2 at 2.51 and 2 at 2.58 Å) [HgCl₄, with angles of 94, 105, 128 and 134°]", "Zn": "4 Cl at 2.25 to 2.29 Å [ZnCl₄ tetrahedron, angles 106 to 117°]", "Cl1": "1 Zn at 2.25 Å and 1 Hg at 2.58 Å (Zn–Cl–Hg 119°)", "Cl2": "1 Zn at 2.26 Å and 1 Hg at 2.51 Å (Zn–Cl–Hg 106°)", "Cl3": "2 Zn at 2.27 and 2.29 Å (108° apart)"}, "shortest_distances_of_other_pairs_Å": {"Zn–Zn": 3.69, "Hg–Zn": 3.81}, "lowest_mixture_of_other_formulas": [{"formula": "ZnCl2", "space_group": "P4_2/nmc", "share_of_atoms": 0.667, "formation_energy_eV_per_atom": -1.424, "structure_is_from": "the Materials Project"}, {"formula": "HgCl2", "space_group": "Pnma", "share_of_atoms": 0.333, "formation_energy_eV_per_atom": -0.845, "structure_is_from": "the Materials Project"}], "energy_above_that_mixture_meV_per_atom": 27}, "structure": {"cell": {"a": 13.102, "b": 11.524, "c": 6.356, "beta": 110.85}, "sites": [["Hg", "4e", 0, 0.1704, 0.25], ["Zn", "8f", 0.1966, 0.4188, 0.2819], ["Cl", "8f", 0.1208, 0.0729, 0.6205], ["Cl", "8f", 0.131, 0.2548, 0.084], ["Cl", "8f", 0.1299, 0.4195, 0.566]], "relaxed_in": "r²SCAN+rVV10", "before_relaxation": {"source": "a calculated one from the Alexandria database", "space_group": "C2/c", "cell": {"a": 13.799, "b": 13.444, "c": 6.455, "beta": 115.02}, "sites": [["Hg", "4e", 0, 0.2093, 0.25], ["Zn", "8f", 0.2111, 0.4215, 0.3161], ["Cl", "8f", 0.1112, 0.0919, 0.5904], ["Cl", "8f", 0.1261, 0.2835, 0.1035], ["Cl", "8f", 0.1546, 0.4336, 0.6024]]}}, "notes_on_the_results": {"notes": ["DFT reaches this structure both by itself and after a learned potential has taken the relaxation's first steps. No distortion of lower symmetry was looked for, except any that an order of spins or orbitals brings, so the crystal may be unstable against one.", "The crystal's relaxation moved far from the starting structure.", "Through its 4 Cl, Hg shares corners with 4 Zn. Through its 4 Cl, Zn shares corners with 2 Hg and 2 Zn (Zn–Cl–Zn 108°).", "No moments survive from a start with parallel spins.", "The band gap is indirect, from the zone-boundary point k = (1, 0, 0) to Γ. The least direct gap lies at Γ. Here k is in the reciprocal axes of the conventional cell."], "on_the_method": {"known_error": "On compounds with a large volume per atom in our tests, it missed measured formation enthalpies by 0.06 eV per atom and volumes by 1.7% on average. Its competing phases and elements may have used any of our builds. Put on one zero, their energies agreed within 0.13 meV per atom in nine of ten, but about one magnetic run in fifty ended in another state."}}, "run_times": {"relaxation_and_ground_state": ["The learned potential PET-MAD, first guess at the structure, which DFT may not use (18 atoms): 14 s on 4 vCPUs (AMD EPYC).", "r²SCAN+rVV10 single point, 3 runs (18 atoms): from 9 s (24 k-points, spin-polarised) to 13 s (90 k-points) on 16 vCPUs (Intel Xeon), summing to 34 s.", "r²SCAN+rVV10 single point (18 atoms, 18 k-points): 13 s on 4 vCPUs (Intel Xeon).", "r²SCAN+rVV10 relaxation, 4 runs (18 atoms): from 8 s (18 k-points, 2 steps) to 25 s (24 k-points, 10 steps) on 16 vCPUs (Intel Xeon), summing to 53 s.", "r²SCAN+rVV10 single point with band energies, 2 runs (18 atoms, 24 k-points): 11 s (bands at 19 k-points) and 22 s (bands at 67 k-points) on 16 vCPUs (Intel Xeon).", "r²SCAN+rVV10+SOC single point with band energies (18 atoms, 18 k-points, bands at 11 k-points): 20 s on 16 vCPUs (Intel Xeon).", "Together these used 39 vCPU-minutes."]}}